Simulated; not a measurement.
{"formula": "TaNbCu2Al2", "space_group": "Amm2", "property": "Bader charges", "method": {"name": "r²SCAN, with Bader's analysis of an all-electron density by linearised augmented plane waves (LAPW), on the structure that was relaxed by PAW", "program": "The DFT code, after a first analysis in the DFT code", "known_error": "LAPW is used since a first analysis by PAW showed a very flat density between the atoms. There a small change of the density can create, remove or multiply the electrons outside the atoms, and the DFT code warns that even a small error or strain can change an atom's charge by over 1 e. We give no figure for LAPW's own error, and these values are for one functional, one volume and one k-mesh, and for its default basis. A larger basis can still change or remove a faint maximum."}, "notes": ["Sites are numbered by element in the order of the structure's list, and are given only where an element's atoms differ by 0.05 e or more.", "A Bader charge is not an oxidation state: in a salt it's usually smaller, and in an alloy it also counts how the atoms share the space.", "Our own script averages the atoms' charges, and gives any maximum of the density on a bond between two like atoms of a non-metal or metalloid to those atoms.", "Electrons between the atoms, as in an electride, count as an atom's unless the density has a maximum there.", "The values leave out spin–orbit coupling."], "structure": {"cell": {"a": 8.035, "b": 5.048, "c": 8.544}, "sites": [["Ta", "4c", 0.3115, 0, 0], ["Nb", "4c", 0.1831, 0, 0.3268], ["Cu", "2a", 0, 0, 0.8348], ["Cu", "2b", 0.5, 0, 0.5029], ["Cu", "4d", 0, 0.2391, 0.0747], ["Al", "4c", 0.2368, 0, 0.6587], ["Al", "4e", 0.5, 0.2419, 0.2578]], "relaxed_in": "r²SCAN", "starting_structure": "a calculated one, made by putting other elements into a structure from the Materials Project or the Crystallography Open Database and relaxing it with the learned potential PET-OMat"}, "values": {"mean_charges_e": {"Ta": 0.41, "Nb": 0.66, "Cu": -1.23, "Al": 0.79}, "charges_of_unlike_sites_e": {"Cu1": -0.91, "Cu2": -2.04, "Cu3": -0.99, "Al1": 1.14, "Al2": 0.44}, "mean_basin_volumes_Å3": {"Ta": 17.8, "Nb": 16.2, "Cu": 15.8, "Al": 10.2}, "electrons_outside_the_atoms_per_formula_unit": 0.19}, "ground_state": {"method": "r²SCAN", "program": "dft", "energy_above_hull_meV_per_atom": 37, "magnetic_order": "none"}, "notes_on_the_results": {"notes": ["The density has maxima away from the nuclei, whose 0.19 electrons per formula unit belong to no atom.", "The cell's one such maximum is faint: on the way to a nearby nucleus the density falls by only 0.54%. The charges of a formula unit's atoms add up to the electrons outside the atoms, and so depend on it too.", "All the electrons outside the atoms lie on bonds between two Al atoms. It's only by convention that they count as no atom's, since our script would give such a maximum between two Si atoms to those atoms.", "Without the faint maxima, the charge of one of Al's sites would be about 0.19 e lower, by a rough estimate that shares each maximum equally among its nearest atoms.", "No other run in this record confirms LAPW's figures."]}, "run_times": {"this_property": ["r²SCAN single point with Bader charges (12 atoms, 480 k-points): 85 s on 4 vCPUs (AMD EPYC).", "r²SCAN all-electron LAPW single point with Bader charges (12 atoms, 480 k-points): 6.6 min on 4 vCPUs (Intel Xeon).", "Together these used 32 vCPU-minutes."]}}